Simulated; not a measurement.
{"formula": "LiAlB2O5", "space_group": "C2/c", "property": "large polarons", "method": {"name": "r²SCAN, by Fröhlich's model and Feynman's solution of it, from the band masses, the Born charges and the vibrations at Γ", "program": "dft", "known_error": "In our tests on six simple semiconductors and halides, the electrons' coupling lay within 20% of the value that follows from measurements in five (listed by Devreese, arXiv:cond-mat/0004497) and was half of it in CuCl (whose measured phonon we took from memory), and holes, edges of d or f bands and compounds of Pb, Bi or Po weren't tested."}, "notes": ["Masses are in electron masses, at the polar phonons' energy from each band edge, and α is the Fröhlich coupling. The model leaves out short-range forces, which can trap a carrier whatever its α.", "Here k is in the reciprocal vectors of the cell that is given.", "The remaining notes are on the crystal's structure and ground state.", "The gap in r²SCAN is typically 20 to 30% too narrow, by our tests."], "caution": "Some of these results are doubtful; see the notes after them.", "values": {"electron_frohlich_coupling": 2.12, "electron_polaron_binding_meV": 194, "electron_polaron_mass_m_e": 0.89, "hole_frohlich_coupling": 7.54, "hole_polaron_binding_meV": null, "hole_polaron_mass_m_e": null, "mean_longitudinal_polar_phonon_meV": 89}, "structure": {"cell": {"a": 9.903, "b": 10.067, "c": 9.334, "beta": 120.03}, "sites": [["Li", "4e", 0, 0.1201, 0.25], ["Li", "4e", 0, 0.6634, 0.25], ["Al", "8f", 0.1956, 0.3472, 0.1515], ["B", "8f", 0.0671, 0.1695, 0.5274], ["B", "8f", 0.2316, 0.4923, 0.9056], ["O", "8f", 0.0576, 0.2219, 0.1085], ["O", "8f", 0.1194, 0.2051, 0.686], ["O", "8f", 0.1409, 0.0707, 0.4827], ["O", "8f", 0.1569, 0.4832, 0.242], ["O", "8f", 0.1863, 0.3905, 0.9669]], "relaxed_in": "r²SCAN", "starting_structure": "a calculated one from the Materials Project"}, "ground_state": {"method": "r²SCAN", "program": "dft", "energy_above_hull_meV_per_atom": 18, "magnetic_order": "none"}, "notes_on_the_results": {"notes": ["ε∞ is 2.34 and ε₀ is 4.66, and 1/ε∞ − 1/ε₀, as a mean over directions, is 0.212. The longitudinal polar modes that screen most lie between 40 and 188 meV. One mean stands for them only roughly.", "Electrons, at Γ: the conductivity mass is 0.59, and α uses ⟨√m⟩² = 0.59. Summed over the polar modes, α is 2.12, and with a mean phonon of 89 meV the length √(ħ/2mω) is 8.5 Å. The polaron is bound by 194 meV, and its mass is 0.89.", "Holes, at a point near k = (0.45, 0, −0.15): the conductivity mass is 6.3, and α uses ⟨√m⟩² = 7.2. Summed over the polar modes, α is 7.54, and with a mean phonon of 88 meV the length √(ħ/2mω) is 2.5 Å. The polaron is bound by 784 meV, and its mass is 250. With the band's anisotropy, the coupling is taken to add to the polaron's mass as α = 8.30 would in a round band. By direction and band, the masses run from about 3.4 to 13 or more, so one mass stands for them only roughly. The polaron's binding and mass count as no value, since so strongly coupled a carrier may well trap itself and hop, which a large polaron's model doesn't describe. At Γ the valence bands are within 0.04 eV of this edge, which a parabola with that conductivity mass wouldn't be, so the holes' values are rough."]}, "run_times": {"this_property": ["r²SCAN DFPT Γ-point phonons, permittivity and Born charges with their ground state (36 atoms, 32 k-points, further k-points of its own for the field's response): 65 s on 16 vCPUs (AMD EPYC).", "r²SCAN single point with band energies, 2 runs (36 atoms, 32 k-points): 22 s (bands at 105 k-points) and 33 s (bands at 197 k-points) on 16 vCPUs (AMD EPYC).", "r²SCAN single point with band energies (36 atoms, 32 k-points, bands at 1 k-point): 17 s on 4 vCPUs (Intel Xeon).", "Together these used 33 vCPU-minutes."]}}